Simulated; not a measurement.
{"formula": "Sr4NiRuO8", "space_group": "Cmmm", "property": "magnetic ground state among collinear orders", "method": {"name": "r²SCAN+U (U = 2.4 eV on Ni)", "program": "dft", "known_error": "On oxides and halides with a U in our tests, it told rightly whether a magnet has a net moment or is an antiferromagnet in 158 of 184, missed measured ordered moments by 0.3 μB on average, and gave an order to 10 of 11 that really have none. Its competing phases and elements may have used one too. Put on one zero, their energies agreed within 0.13 meV per atom in nine of ten, but about one magnetic run in fifty ended in another state."}, "notes": ["The moments are spins alone, and a site's is that within a sphere whose radius is about 0.4 of its atom's shortest bond. That holds only a third to three quarters of a 4d or 5d ion's spin.", "A label such as O1 counts that element's sites, in the structure's order.", "The polarisation is averaged over about 0.1 eV."], "caution": "Some of these results are doubtful; see the notes after them.", "structure": {"cell": {"a": 5.511, "b": 12.396, "c": 5.506}, "sites": [["Sr", "4i", 0, 0.3558, 0], ["Sr", "4j", 0, 0.1418, 0.5], ["Ni", "2a", 0, 0, 0], ["Ru", "2c", 0.5, 0, 0.5], ["O", "4i", 0, 0.1565, 0], ["O", "4j", 0, 0.3394, 0.5], ["O", "8o", 0.2535, 0, 0.2527]], "relaxed_in": "r²SCAN+U (U = 2.4 eV on Ni)", "starting_structure": "a calculated one, made by putting other elements into a structure from the Materials Project or the Crystallography Open Database and relaxing it with the learned potential PET-OMat"}, "values": {"magnetic_order": "ferromagnetic", "kind_of_order_is_decided_in_this_method": false, "net_moment_μB_per_formula_unit": 4.0, "magnetisation_T": 0.25, "site_moments_μB": {"Ni": 1.18, "Ru": 1.54, "O1": -0.09, "O2": 0.08, "O3": 0.16}, "spin_polarisation_at_fermi_level_percent": 100, "whole_band_gap_of_the_insulating_spin_eV": 1.87, "list_of_orders": [{"order": "parallel spins", "energy_meV_per_magnetic_atom": 0}, {"order": "spins opposed in none of the Ni–Ru pairs at 3.90 Å, none of the Ni–Ni pairs at 5.51 Å and all of the Ni–Ru pairs at 6.78 Å", "energy_meV_per_magnetic_atom": 2.8}, {"order": "spins opposed in 1/4 of the Ni–Ru pairs at 3.90 Å, half of the Ni–Ni pairs at 5.51 Å and 1/4 of the Ni–Ru pairs at 6.78 Å", "energy_meV_per_magnetic_atom": 7.9}, {"order": "spins opposed in all of the Ni–Ru pairs at 3.90 Å, none of the Ni–Ni pairs at 5.51 Å and none of the Ni–Ru pairs at 6.78 Å", "energy_meV_per_magnetic_atom": 44}, {"order": "Ni opposed to Ru (spins opposed in all of the Ni–Ru pairs at 3.90 Å, none of the Ni–Ni pairs at 5.51 Å and all of the Ni–Ru pairs at 6.78 Å)", "energy_meV_per_magnetic_atom": 47}]}, "ground_state": {"method": "r²SCAN+U", "program": "dft", "energy_above_hull_meV_per_atom": 0}, "notes_on_the_results": {"notes": ["By their coarse meshes of k-points, the list's energies can be several meV off.", "The magnetic order is undecided, since the lowest states are too close to rank with confidence. One of them has opposed spins and no net moment, and the values are for another. The pairs that O bridges at over 140° are Ni–O–Ru at 3.90 Å (180°).", "This is the lowest state found from ten collinear starts. The list's distances and energies, per Ni or Ru atom, are from rougher runs with fewer k-points, on the structure relaxed from parallel spins. With the full k-points, and relaxed only where that promised a gain, the best other state lies 2.8 meV per Ni or Ru atom higher. The list leaves out further states, from +18.2 up.", "The electrons with a U may settle in several states, and this is the lowest that a search found in this cell.", "It is a half-metal, with its gap in the minority spin.", "The crystal comes out as a metal with its U, which suits insulators: a U favours moments, and an order of charges or orbitals that would open a gap can be missed.", "The ground state leaves out spin–orbit coupling, which is strong on Ru, and can change or remove the moments, and with them the order and any gap."]}}